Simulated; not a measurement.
{"formula": "Ra2Ag5AmS6", "space_group": "C2/m", "property": "plasma frequency and Fermi velocity", "method": {"name": "r²SCAN", "program": "The DFT code and BoltzTraP2 26.3.1", "known_error": "In our tests on 28 metals, its plasma frequencies missed the measured ones by 13% in the median and were mostly too high, most of all in the magnets Fe and FeSn, at 1.7 and 2.6 times the measured."}, "notes": ["BoltzTraP2 interpolated the bands from 473 irreducible k-points. The sums over the Fermi surface are at 300 K, without spin–orbit coupling. The plasma frequency is Drude's, unscreened. All electrons are taken to have one mean free path λ, which isn't calculated. Correlations that make electrons heavier are left out.", "In reality an actinide's 5f bands are much changed by spin–orbit coupling and by correlation, which are left out, so these figures are only a rough guide wherever those bands reach the Fermi level.", "These are the figures of the magnetic order that is given, and can change much with that order.", "The remaining notes are on the crystal's structure and ground state.", "Nearly all the compounds of Am and Ra from which the hull is built are copies of like elements' compounds, so a missing competing phase is likelier than usual.", "A partly filled 5f shell has several states in r²SCAN, and a calculation can end in one that is up to 0.1 eV per atom above the lowest, with another gap and another ranking of the magnetic orders. In our tests against measurement, r²SCAN bound trivalent americium too weakly, by about 0.8 eV for each Am atom, and tetravalent by 0.4. So it can make americium divalent where it really isn't.", "The ground state's moments on americium are the spins alone, without the orbital moments that spin–orbit coupling brings. In trivalent americium, the usual kind, the orbital moment cancels the spin, so americium may really have no moment.", "r²SCAN puts the filled 5f levels of americium too high and the empty ones too low, which can close a gap, and then makes its magnetic order unreliable.", "r²SCAN can give a metal moments that are too large, or that the real one lacks, and can choose the wrong order."], "caution": "Some of these results are doubtful; see the notes after them.", "values": {"plasma_frequency_eV": 0.44, "rms_fermi_velocity_1e5_m_per_s": 1.12, "resistivity_times_mean_free_path_1e-16_ohm_m2": 338, "lowest_plasma_frequency_eV": 0.3, "highest_plasma_frequency_eV": 0.63, "resistivity_times_mean_free_path_along_best_axis_1e-16_ohm_m2": 191, "resistivity_times_mean_free_path_along_worst_axis_1e-16_ohm_m2": 575, "spin_polarisation_of_current_percent": 100}, "structure": {"cell": {"a": 14.161, "b": 4.297, "c": 11.183, "beta": 93.64}, "sites": [["Ag", "2a", 0, 0, 0], ["Ag", "4i", 0.0227, 0, 0.254], ["Ag", "4i", 0.3613, 0, 0.0394], ["Ra", "4i", 0.2506, 0, 0.7102], ["Am", "2d", 0, 0.5, 0.5], ["S", "4i", 0.1256, 0, 0.4529], ["S", "4i", 0.158, 0, 0.092], ["S", "4i", 0.4199, 0, 0.2613]], "relaxed_in": "r²SCAN", "starting_structure": "a guess, made by putting other elements into another crystal's structure, with its cell estimated from like compounds, by learned potentials and a fit to DFT's volumes"}, "ground_state": {"method": "r²SCAN", "program": "dft", "energy_above_hull_meV_per_atom": 0, "magnetic_order": "ferromagnetic", "kind_of_order_is_decided_in_this_method": false}, "notes_on_the_results": {"notes": ["The plasma frequency is 0.63 eV along b, 0.33 at 4° from the normal to the bc plane and 0.30 at 4° from c, with a root mean square of 0.44.", "The resistivity times λ is 191 × 10⁻¹⁶ Ω m² along b, 528 at 11° from the normal to the bc plane and 575 at 11° from c, with a harmonic mean of 338.", "The mean plasma frequency is 0.44 eV for the majority spin and 0.00 eV for the minority spin, which add in squares. In these sums the two spins have 0.15 and 0.00 states per eV and atom. With one relaxation time, the current's spin polarisation is 100%, in favour of the majority spin.", "In this method it has few carriers, whose number rests on a slight overlap of the bands, so these figures are only rough.", "The remaining notes are on the crystal's structure and ground state.", "The magnetic order is undecided, since the lowest states are too close to rank with confidence.", "The ground state's bands, in r²SCAN, touch or overlap only slightly, and that functional can close a real gap."]}, "run_times": {"this_property": ["r²SCAN single point with band energies, 6 runs (14 atoms, 320 k-points, spin-polarised): from 2.7 min (bands at 320 k-points) to 6.3 min (bands at 181 k-points) on 16 vCPUs, summing to 28 min.", "BoltzTraP2, band interpolation and Boltzmann transport, 3 runs (14 atoms, 5 bands): from 3 s (64 irreducible k-points) to 3 s (473 irreducible k-points) on 4 vCPUs (AMD EPYC), summing to 9 s.", "Together these used 7.4 vCPU-hours."]}}